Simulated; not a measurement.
{"series": "Knocking atoms off bare zinc-blende ZnS(110), along the normal", "what_changes": "the kicked atoms", "about": "These values are gathered from the members' own records, and the series may have further members that aren't given here. A pair of members is compared in the methods that have both. The methods disagree on it if two put it in opposite orders, each by more than any stated margin, and it's otherwise too close to tell if one is within that margin. Signs are counted likewise. A percentage is null where the mean size is within the margin. Agreement between methods doesn't show that they're right.", "quantities": [{"quantity": "the least kick that takes it off, in eV", "methods_and_checks": ["Molecular dynamics in r²SCAN in VASP, on few k-points, with each threshold found to within 3%. Where surfaces are compared, each has one site, chosen for its few bonds to the host, and beside a foreign atom if any is. It needn't be the easiest site. A group's atoms all get the same velocity, and the threshold for a recoil of just one of them could be quite different. A sample was searched again in other functionals. Three thresholds in r²SCAN were checked against electron-beam damage. A threshold's largest part is the energy to free an atom, which was checked by 24 elements' cohesive energies, without zero-point or spin–orbit terms. In r²SCAN those are a mean of 0.36 eV (6%) off, and the differences between elements 0.51 eV (25%), of which 94% have the right sign. The three thresholds meet the marks that were set beforehand, and those differences miss theirs, of 20%. Neither check has a surface of this sort, so it's unchecked."], "members": [{"member": "S from atom 42, with 4 bonds to Zn", "note": "It probably has to squeeze past another atom.", "r²SCAN": 9.94}, {"member": "S from atom 54, with 3 bonds to Zn", "r²SCAN": 7.62}, {"member": "Zn from atom 48, with 3 bonds to S", "r²SCAN": 7.22}]}, {"quantity": "the frozen removal energy, in eV", "methods_and_checks": ["In VASP, on few k-points. The energy to take the kicked atoms far away with every atom frozen, theirs and the slab's, as single points on the r²SCAN structure. The slab and the free atoms are each neutral, and each the lowest that a few starting spins led to. The other methods start from r²SCAN's electronic states, and only rVV10 has long-range dispersion. Nothing relaxes, so it's more than a desorption energy. It can't be measured."], "members": [{"member": "S from atom 42, with 4 bonds to Zn", "r²SCAN": 7.34, "r²SCAN+rVV10": 7.53, "PBEsol": 7.47, "RPBE": 6.25, "HSE06": 7.04}, {"member": "S from atom 54, with 3 bonds to Zn", "r²SCAN": 6.72, "r²SCAN+rVV10": 6.87, "PBEsol": 6.88, "RPBE": 5.89, "HSE06": 6.51}, {"member": "Zn from atom 48, with 3 bonds to S", "r²SCAN": 5.37, "r²SCAN+rVV10": 5.55, "PBEsol": 5.36, "RPBE": 4.24, "HSE06": 5.36}], "agreement": {"margin": 0.1, "all methods": {"on_each_member's_sign": {"agree": 3, "disagree": 0}, "on_each_pair's_order": {"agree": 3, "disagree": 0}}, "r²SCAN+rVV10 against r²SCAN": {"on_each_member's_sign": {"agree": 3, "disagree": 0}, "on_each_pair's_order": {"agree": 3, "disagree": 0}, "mean_difference": 0.173, "mean_absolute_difference_as_percent_of_the_mean_size": 2.7, "mean_absolute_difference_in_changes_between_members_as_percent_of_their_mean_size": 2.0}, "PBEsol against r²SCAN": {"on_each_member's_sign": {"agree": 3, "disagree": 0}, "on_each_pair's_order": {"agree": 3, "disagree": 0}, "mean_difference": 0.0933, "mean_absolute_difference_as_percent_of_the_mean_size": 1.5, "mean_absolute_difference_in_changes_between_members_as_percent_of_their_mean_size": 8.6}, "RPBE against r²SCAN": {"on_each_member's_sign": {"agree": 3, "disagree": 0}, "on_each_pair's_order": {"agree": 3, "disagree": 0}, "mean_difference": -1.02, "mean_absolute_difference_as_percent_of_the_mean_size": 15.7, "mean_absolute_difference_in_changes_between_members_as_percent_of_their_mean_size": 15.2}, "HSE06 against r²SCAN": {"on_each_member's_sign": {"agree": 3, "disagree": 0}, "on_each_pair's_order": {"agree": 3, "disagree": 0}, "mean_difference": -0.173, "mean_absolute_difference_as_percent_of_the_mean_size": 2.7, "mean_absolute_difference_in_changes_between_members_as_percent_of_their_mean_size": 14.7}}}]}